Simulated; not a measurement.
{"formula": "TaPt3", "space_group": "P2_1/m", "property": "relaxed structure and ground state", "method": {"name": "B3LYP", "program": "dft", "in_general": "The crystal is relaxed with density functional theory in a plane-wave PAW code, using B3LYP, a hybrid functional that was fitted to molecules, with a fifth of exact exchange, with spin. DFT starts from a learned potential's guess (PET-MAD or PET-OMat) where that lies near the starting structure, and from the starting structure too where the guess goes far. A few collinear magnetic orders are tried wherever a moment survives, and the relaxation keeps the starting symmetry unless such an order lowers it. All this is at 0 K, for perfectly ordered crystals, without zero-point energy, spin–orbit coupling, a Hubbard U or long-range dispersion forces. Here r²SCAN relaxes each crystal first and searches its magnetic orders. B3LYP then relaxes it again on a coarser k-mesh, and its energy is corrected to the usual mesh by the change that r²SCAN shows between the two. In HSE06, where we tested it, that leaves an error of about 2 meV per atom in an insulator, and up to 20 in a metal. Where both functionals give a crystal no moments and a gap of over 0.15 eV, and r²SCAN shows that the coarser mesh displaces its structure, that is corrected in the same way."}, "notes": ["B3LYP began from r²SCAN's result, and ran on a coarser k-mesh. Its energy is corrected to the usual mesh by the change that r²SCAN shows between the two, which in a metal leaves it uncertain by 5 to 20 meV per atom."], "values": {"volume_Å3_per_atom": 16.2, "density_g_per_cm3": 19.63, "formation_energy_eV_per_atom": -0.833, "band_gap_eV": 0.0, "magnetic_order": "none"}, "structure": {"cell": {"a": 4.961, "b": 5.632, "c": 9.444, "beta": 100.76}, "sites": [["Ta", "2e", 0.1201, 0.25, 0.3781], ["Ta", "2e", 0.2864, 0.25, 0.8728], ["Pt", "2e", 0.7104, 0.25, 0.1307], ["Pt", "2e", 0.8977, 0.25, 0.6255], ["Pt", "4f", 0.2107, 0.0012, 0.1217], ["Pt", "4f", 0.3803, -0.0019, 0.6251]], "relaxed_in": "B3LYP", "starting_structure": "a measured one from the Crystallography Open Database", "before_relaxation": {"space_group": "P2_1/m", "cell": {"a": 4.869, "b": 5.537, "c": 9.267, "beta": 100.59}, "sites": [["Ta", "2e", 0.125, 0.25, 0.375], ["Ta", "2e", 0.2917, 0.25, 0.875], ["Pt", "2e", 0.7083, 0.25, 0.125], ["Pt", "2e", 0.875, 0.25, 0.625], ["Pt", "4f", 0.2083, 0, 0.125], ["Pt", "4f", 0.375, 0, 0.625]]}}, "measured": ["Measured at an unlisted temperature: a = 4.869 Å, b = 5.537 Å, c = 9.267 Å and β = 100.59° (Transactions of the Metallurgical Society of AIME 233, 855, 1965; COD 1523695). The relaxed volume is 5.6% larger. In the measured cell, the relaxed fractional coordinates put every atom within 0.11 Å of its measured place."], "notes_on_the_results": {"notes": ["Relaxed TaPt₃: space group P2_1/m, 16 atoms in the primitive cell, 16.20 Å³ per atom, 19.63 g/cm³", "Neighbours: Ta1 has 12 Pt at 2.76 to 2.90 Å [anticuboctahedron]. Ta2 has 12 Pt at 2.74 to 2.91 Å [cuboctahedron]. Pt1 has 4 Ta (1 at 2.80, 2 at 2.82 and 1 at 2.91 Å) and 8 Pt (2 at 2.80, 2 at 2.84 and 4 at 2.86 Å) [cuboctahedron]. Pt2 has 4 Ta (1 at 2.74, 1 at 2.76 and 2 at 2.82 Å) and 8 Pt at 2.78 to 2.93 Å [anticuboctahedron]. Pt3 has 8 Pt at 2.80 to 2.91 Å and 4 Ta at 2.82 to 2.90 Å [cuboctahedron]. Pt4 has 8 Pt at 2.78 to 2.93 Å and 4 Ta (1 at 2.83, 1 at 2.84 and 2 at 2.85 Å) [anticuboctahedron]. The shortest Ta–Ta distance is 3.96 Å.", "Formation energy: −0.833 eV per atom, from bcc Ta (space group Im-3m) and fcc Pt (space group Fm-3m, ferromagnetic in the lowest state that our search found in B3LYP, unlike the real metal).", "Magnetism: no moments. No lower state with moments came from a search in r²SCAN, or from a start with high spins in B3LYP.", "r²SCAN had relaxed the crystal to 15.60 Å³ per atom.", "Band gap (B3LYP): none, so it is a metal."]}, "run_times": {"this_calculation": ["The learned potential PET-MAD, first guess at the structure, which DFT may not use (16 atoms): 11 s on 4 vCPUs (AMD EPYC).", "r²SCAN single point, 6 runs (16 atoms): from 22 s (60 k-points) to 59 s (405 k-points) on 4 vCPUs, summing to 3.7 min.", "r²SCAN single point (16 atoms, 360 k-points): 16 s on 16 vCPUs (AMD EPYC).", "r²SCAN relaxation (16 atoms, 168 k-points, 5 steps): 72 s on 4 vCPUs (Intel Xeon 6975P-C).", "r²SCAN relaxation (16 atoms, 405 k-points, 5 steps): 4 s on one H100 GPU.", "B3LYP single point (16 atoms, 60 k-points): 7.8 min on 16 vCPUs (Intel Xeon).", "B3LYP single point, 2 runs (16 atoms, 60 k-points, spin-polarised): 6.1 to 6.2 min each on 32 vCPUs (AMD EPYC).", "B3LYP relaxation (16 atoms, 60 k-points, 7 steps): 28 min on 16 vCPUs (Intel Xeon).", "Together these used 16 vCPU-hours and 4 s of an H100."]}}